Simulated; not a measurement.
{"material": "Ga(010) on Mo₂N(001) (anti-anatase structure)", "family": "metal films on ceramics with which they would react", "design": {"metal": "Ga(010)", "substrate": "Mo2N(001)"}, "interface": "Ga(010) on Mo₂N(001) (anti-anatase structure)", "metal_structure": "α-gallium", "model": "A clean film on a clean face, at 0 K. It is strained to a common cell with at least six of its atoms to a layer, and never to a smaller one or a multiple of that, even where the two lattices match, so it usually meets the face at many different sites. The work of adhesion is the work to part them, or twice the metal's surface energy if that is less. The contact angle follows from it by the Young–Dupré equation.", "method": "r²SCAN+rVV10 with PAW at 450 eV, in the DFT code. The learned potential PET-MAD searched for the face's reconstruction and the film's placing, and DFT relaxed the lowest that it found, with the ceramic's lower half held and the film's outer layers rigid. There is no dipole correction. Each material's crystal and surface energy, and an insulator's band edges, were calculated once beforehand, and aren't among this design's timed runs.", "check_against_measurements": {"summary": "This method failed its check. On 45 pairs that would react, changes in the work of adhesion were 1.3 J/m² from those of liquid drops, mostly read at second hand, where 0.45 was allowed and predicting none gives 0.94. Under half of the large changes had the right sign. The drops' works were divided by 0.78, for temperature. A real drop lies on the products of its reaction, while this film lies on the unreacted crystal. The angle was not scored, and the height and any barrier are unchecked.", "properties": {}}, "known_limit": "The work to part is the strained film's, while the metal's surface energy is the unstrained one. The contact angle, the cap on the work of adhesion and any interface energy therefore mix the two, and may be biased where the strain changes the film's area by over 5%, as it does in this cell. The size of that bias wasn't calculated.", "caution": "Some of these results are doubtful; see the notes after them.", "work_of_adhesion_J_per_m2": 2.57, "work_to_part_J_per_m2": 2.57, "work_to_part_before_sides_relax_J_per_m2": 3.01, "work_to_part_by_PET_MAD_J_per_m2": 2.01, "given_back_as_sides_relax_J_per_m2": {"film": 0.18, "ceramic": 0.26}, "contact_angle_degrees": 20, "metal_surface_energy_J_per_m2": 1.32, "ceramic_surface_energy_mean_of_both_faces_J_per_m2": 2.3, "first_layer_above_highest_ceramic_atom_angstrom": 2.18, "first_layer_to_nearest_ceramic_atom": {"Ga–Mo": {"least_angstrom": 2.65, "mean_angstrom": 2.72, "film_atoms": 10, "film_atoms_near_the_least": 10, "near_means_within_angstrom": 0.35}, "Ga–N": {"least_angstrom": 2.55, "mean_angstrom": 2.99, "film_atoms": 10, "film_atoms_near_the_least": 4, "near_means_within_angstrom": 0.35}}, "in_the_top_angstrom_of_a_cell_of_the_bare_face": "1 N and 2 Mo", "area_angstrom2": 90.2, "film_principal_strains": [-0.0477, -0.0541], "angle_as_laid_between_film_shortest_in_plane_bond_and_face_shortest_repeat_degrees": 3.4, "k_mesh": [3, 3, 1], "crystals": ["Mo₂N is indexed in I41/amd, with a = 4.248 Å, c = 7.903 Å, as DFT relaxed it. It started from the Crystallography Open Database's entry 1541975, which PET-MAD relaxed first.", "Ga is indexed in Cmce, with a = 4.461 Å, b = 7.564 Å, c = 4.491 Å, as DFT relaxed it."], "structure_relaxed_by_PET_MAD": {"cell_angstrom": [[4.248, 8.495, 0.0], [-8.495, 4.248, 0.0], [0.0, 0.0, 32.875]], "elements": ["Mo", "Mo", "Mo", "Mo", "Mo", "N", "N", "N", "N", "N", "Mo", "Mo", "Mo", "Mo", "Mo", "Mo", "Mo", "Mo", "Mo", "Mo", "N", "N", "N", "N", "N", "Mo", "Mo", "Mo", "Mo", "Mo", "Mo", "Mo", "Mo", "Mo", "Mo", "N", "N", "N", "N", "N", "Mo", "Mo", "Mo", "Mo", "Mo", "Mo", "Mo", "Mo", "Mo", "Mo", "N", "N", "N", "N", "N", "Mo", "Mo", "Mo", "Mo", "Mo", "Mo", "Mo", "Mo", "Mo", "Mo", "N", "N", "N", "N", "N", "Mo", "Mo", "Mo", "Mo", "Mo", "Mo", "Mo", "Mo", "Mo", "Mo", "N", "N", "N", "N", "N", "Mo", "Mo", "Mo", "Mo", "Mo", "Ga", "Ga", "Ga", "Ga", "Ga", "Ga", "Ga", "Ga", "Ga", "Ga", "Ga", "Ga", "Ga", "Ga", "Ga", "Ga", "Ga", "Ga", "Ga", "Ga", "Ga", "Ga", "Ga", "Ga", "Ga", "Ga", "Ga", "Ga", "Ga", "Ga", "Ga", "Ga", "Ga", "Ga", "Ga", "Ga", "Ga", "Ga", "Ga", "Ga", "Ga", "Ga", "Ga", "Ga", "Ga", "Ga", "Ga", "Ga", "Ga", "Ga", "Ga", "Ga", "Ga", "Ga", "Ga", "Ga", "Ga", "Ga", "Ga", "Ga"], "positions_angstrom": [[-4.236, 4.249, 5.77], [-4.236, 8.496, 5.77], [-8.483, 4.249, 5.77], [0.012, 4.249, 5.77], [0.012, 8.496, 5.77], [-4.248, 6.371, 5.5], [-4.248, 10.618, 5.5], [-0.001, 2.123, 5.5], [-0.001, 6.371, 5.5], [-0.001, 10.618, 5.5], [-2.124, 6.373, 5.861], [-2.124, 10.621, 5.861], [-6.372, 6.373, 5.861], [2.124, 6.373, 5.861], [-2.124, 2.125, 5.861], [-2.12, 4.246, 7.546], [-2.12, 8.494, 7.546], [-6.368, 4.246, 7.546], [-6.368, 8.494, 7.546], [2.127, 8.494, 7.546], [-4.248, 4.247, 7.765], [-4.248, 8.495, 7.765], [4.247, 8.495, 7.765], [-0.001, 4.247, 7.765], [-0.001, 8.495, 7.765], [-4.254, 6.371, 7.66], [-4.254, 10.619, 7.66], [-0.006, 2.124, 7.66], [-0.006, 6.371, 7.66], [-0.006, 10.619, 7.66], [-2.124, 6.372, 9.612], [-2.124, 10.619, 9.612], [-6.372, 6.372, 9.612], [2.124, 6.372, 9.612], [-2.124, 2.124, 9.612], [-2.124, 4.248, 9.722], [-2.124, 8.496, 9.722], [-6.372, 4.248, 9.722], [2.124, 4.248, 9.722], [2.124, 8.496, 9.722], [-4.248, 4.248, 9.832], [-4.248, 8.496, 9.832], [0.0, 0.0, 9.832], [0.0, 4.248, 9.832], [0.0, 8.496, 9.832], [-4.241, 6.379, 11.5], [-4.251, 10.628, 11.499], [0.0, 2.123, 11.481], [-0.005, 6.379, 11.498], [-4.248, 2.13, 11.47], [-2.126, 6.325, 11.734], [-2.132, 10.57, 11.702], [-6.372, 6.327, 11.701], [2.114, 6.323, 11.721], [-2.129, 2.079, 11.704], [-2.128, 4.216, 11.787], [-2.128, 8.44, 11.769], [-6.381, 4.209, 11.774], [2.121, 4.214, 11.785], [2.119, 8.459, 11.784], [-4.242, 4.216, 13.684], [-4.256, 8.457, 13.727], [4.233, 8.474, 13.67], [0.001, 4.221, 13.748], [0.019, 8.465, 13.734], [-4.24, 6.338, 13.577], [-4.259, 10.58, 13.573], [-0.004, 2.102, 13.536], [-0.012, 6.338, 13.579], [-4.246, 2.083, 13.512], [-2.126, 6.265, 13.909], [-2.113, 10.518, 13.823], [-6.374, 6.34, 13.826], [2.112, 6.33, 13.857], [-2.136, 2.096, 13.837], [-2.139, 4.29, 15.669], [-2.14, 8.474, 15.694], [-6.4, 4.202, 15.576], [-6.352, 8.429, 15.684], [2.149, 8.478, 15.623], [-4.268, 4.154, 15.723], [-4.245, 8.409, 15.783], [-8.496, 4.18, 15.732], [-0.021, 4.157, 15.819], [0.021, 8.462, 15.805], [-4.314, 6.269, 15.665], [-4.221, 10.556, 15.617], [-0.012, 2.063, 15.614], [0.029, 6.313, 15.702], [-0.055, 10.555, 15.613], [-5.356, 14.272, 17.985], [-7.632, 17.935, 18.055], [-10.096, 21.162, 18.357], [-4.548, 20.406, 18.102], [-6.381, 23.482, 17.339], [-10.757, 18.883, 17.344], [-4.936, 17.878, 18.112], [-7.299, 21.174, 18.244], [-2.054, 19.17, 17.254], [-8.02, 15.205, 18.196], [-6.231, 16.251, 19.739], [-8.862, 19.451, 19.798], [-2.751, 18.798, 19.807], [-5.462, 22.433, 19.742], [-8.063, 25.709, 19.672], [-3.636, 15.893, 19.641], [-6.232, 19.386, 19.826], [-8.469, 23.156, 19.636], [-2.703, 21.554, 19.596], [-9.696, 16.893, 19.587], [-3.29, 15.653, 22.169], [-5.838, 19.051, 22.169], [-8.387, 22.449, 22.169], [-2.44, 21.6, 22.169], [-9.236, 16.503, 22.169], [-4.148, 13.258, 22.169], [-6.696, 16.656, 22.169], [-9.245, 20.054, 22.169], [-3.298, 19.204, 22.169], [-5.847, 22.602, 22.169], [-4.564, 17.352, 23.594], [-7.112, 20.75, 23.594], [-1.166, 19.901, 23.594], [-3.714, 23.299, 23.594], [-10.511, 18.202, 23.594], [-5.422, 14.957, 23.594], [-7.971, 18.355, 23.594], [-2.024, 17.505, 23.594], [-4.572, 20.903, 23.594], [-7.121, 24.302, 23.594], [-4.989, 14.379, 25.951], [-7.537, 17.777, 25.951], [-10.086, 21.175, 25.951], [-4.139, 20.326, 25.951], [-6.688, 23.724, 25.951], [-10.944, 18.78, 25.951], [-4.997, 17.93, 25.951], [-7.546, 21.328, 25.951], [-1.599, 20.479, 25.951], [-8.395, 15.381, 25.951], [-6.263, 16.078, 27.376], [-8.812, 19.476, 27.376], [-2.865, 18.626, 27.376], [-5.413, 22.025, 27.376], [-7.962, 25.423, 27.376], [-3.723, 16.231, 27.376], [-6.272, 19.629, 27.376], [-8.82, 23.027, 27.376], [-2.873, 22.178, 27.376], [-9.67, 17.08, 27.376]]}, "structure_relaxed_by_DFT": {"cell_angstrom": [[4.248, 8.495, 0.0], [-8.495, 4.248, 0.0], [0.0, 0.0, 32.875]], "elements": ["Mo", "Mo", "Mo", "Mo", "Mo", "N", "N", "N", "N", "N", "Mo", "Mo", "Mo", "Mo", "Mo", "Mo", "Mo", "Mo", "Mo", "Mo", "N", "N", "N", "N", "N", "Mo", "Mo", "Mo", "Mo", "Mo", "Mo", "Mo", "Mo", "Mo", "Mo", "N", "N", "N", "N", "N", "Mo", "Mo", "Mo", "Mo", "Mo", "Mo", "Mo", "Mo", "Mo", "Mo", "N", "N", "N", "N", "N", "Mo", "Mo", "Mo", "Mo", "Mo", "Mo", "Mo", "Mo", "Mo", "Mo", "N", "N", "N", "N", "N", "Mo", "Mo", "Mo", "Mo", "Mo", "Mo", "Mo", "Mo", "Mo", "Mo", "N", "N", "N", "N", "N", "Mo", "Mo", "Mo", "Mo", "Mo", "Ga", "Ga", "Ga", "Ga", "Ga", "Ga", "Ga", "Ga", "Ga", "Ga", "Ga", "Ga", "Ga", "Ga", "Ga", "Ga", "Ga", "Ga", "Ga", "Ga", "Ga", "Ga", "Ga", "Ga", "Ga", "Ga", "Ga", "Ga", "Ga", "Ga", "Ga", "Ga", "Ga", "Ga", "Ga", "Ga", "Ga", "Ga", "Ga", "Ga", "Ga", "Ga", "Ga", "Ga", "Ga", "Ga", "Ga", "Ga", "Ga", "Ga", "Ga", "Ga", "Ga", "Ga", "Ga", "Ga", "Ga", "Ga", "Ga", "Ga"], "positions_angstrom": [[-4.236, 4.249, 5.77], [-4.236, 8.496, 5.77], [-8.483, 4.249, 5.77], [0.012, 4.249, 5.77], [0.012, 8.496, 5.77], [-4.248, 6.371, 5.5], [-4.248, 10.618, 5.5], [-0.001, 2.123, 5.5], [-0.001, 6.371, 5.5], [-0.001, 10.618, 5.5], [-2.124, 6.373, 5.861], [-2.124, 10.621, 5.861], [-6.372, 6.373, 5.861], [2.124, 6.373, 5.861], [-2.124, 2.125, 5.861], [-2.12, 4.246, 7.546], [-2.12, 8.494, 7.546], [-6.368, 4.246, 7.546], [-6.368, 8.494, 7.546], [2.127, 8.494, 7.546], [-4.248, 4.247, 7.765], [-4.248, 8.495, 7.765], [4.247, 8.495, 7.765], [-0.001, 4.247, 7.765], [-0.001, 8.495, 7.765], [-4.254, 6.371, 7.66], [-4.254, 10.619, 7.66], [-0.006, 2.124, 7.66], [-0.006, 6.371, 7.66], [-0.006, 10.619, 7.66], [-2.124, 6.372, 9.612], [-2.124, 10.619, 9.612], [-6.372, 6.372, 9.612], [2.124, 6.372, 9.612], [-2.124, 2.124, 9.612], [-2.124, 4.248, 9.722], [-2.124, 8.496, 9.722], [-6.372, 4.248, 9.722], [2.124, 4.248, 9.722], [2.124, 8.496, 9.722], [-4.248, 4.248, 9.832], [-4.248, 8.496, 9.832], [0.0, 0.0, 9.832], [0.0, 4.248, 9.832], [0.0, 8.496, 9.832], [-4.241, 6.377, 11.493], [-4.251, 10.618, 11.493], [-0.001, 2.133, 11.488], [-0.002, 6.373, 11.498], [-4.245, 2.128, 11.478], [-2.121, 6.382, 11.736], [-2.122, 10.626, 11.713], [-6.367, 6.383, 11.711], [2.118, 6.378, 11.725], [-2.121, 2.134, 11.719], [-2.108, 4.263, 11.799], [-2.121, 8.497, 11.791], [-6.361, 4.256, 11.781], [2.122, 4.254, 11.793], [2.113, 8.503, 11.791], [-4.245, 4.258, 13.632], [-4.248, 8.5, 13.672], [4.252, 8.506, 13.635], [-0.0, 4.253, 13.693], [0.012, 8.507, 13.685], [-4.233, 6.386, 13.567], [-4.249, 10.624, 13.568], [0.006, 2.139, 13.554], [-0.005, 6.38, 13.579], [-4.24, 2.129, 13.526], [-2.119, 6.338, 13.886], [-2.11, 10.612, 13.817], [-6.36, 6.368, 13.818], [2.111, 6.402, 13.841], [-2.125, 2.147, 13.84], [-2.103, 4.3, 15.628], [-2.162, 8.527, 15.635], [-6.372, 4.251, 15.569], [-6.334, 8.499, 15.645], [2.155, 8.506, 15.567], [-4.249, 4.216, 15.65], [-4.238, 8.49, 15.716], [-8.478, 4.245, 15.664], [0.031, 4.222, 15.748], [0.024, 8.531, 15.747], [-4.294, 6.322, 15.653], [-4.228, 10.648, 15.621], [0.02, 2.116, 15.632], [0.043, 6.412, 15.701], [-0.059, 10.607, 15.633], [-5.502, 14.196, 17.918], [-7.708, 17.904, 18.026], [-10.024, 21.227, 18.329], [-4.499, 20.187, 18.235], [-6.409, 23.482, 17.422], [-10.72, 18.897, 17.481], [-5.067, 17.673, 18.047], [-7.199, 21.027, 18.208], [-2.04, 19.298, 17.366], [-8.094, 15.204, 18.239], [-6.302, 16.147, 19.801], [-8.958, 19.419, 19.803], [-2.996, 18.546, 19.825], [-5.49, 22.34, 19.771], [-8.141, 25.744, 19.666], [-3.652, 15.846, 19.613], [-6.302, 19.223, 19.848], [-8.464, 23.132, 19.577], [-2.784, 21.544, 19.667], [-9.769, 16.843, 19.623], [-3.301, 15.635, 22.195], [-5.85, 19.033, 22.195], [-8.398, 22.431, 22.195], [-2.452, 21.582, 22.195], [-9.248, 16.484, 22.195], [-4.159, 13.239, 22.195], [-6.708, 16.638, 22.195], [-9.257, 20.036, 22.195], [-3.31, 19.186, 22.195], [-5.858, 22.584, 22.195], [-4.576, 17.334, 23.62], [-7.124, 20.732, 23.62], [-1.177, 19.883, 23.62], [-3.726, 23.281, 23.62], [-10.522, 18.184, 23.62], [-5.434, 14.938, 23.62], [-7.982, 18.337, 23.62], [-2.035, 17.487, 23.62], [-4.584, 20.885, 23.62], [-7.133, 24.283, 23.62], [-5.0, 14.361, 25.977], [-7.549, 17.759, 25.977], [-10.098, 21.157, 25.977], [-4.151, 20.307, 25.977], [-6.699, 23.706, 25.977], [-10.956, 18.761, 25.977], [-5.009, 17.912, 25.977], [-7.558, 21.31, 25.977], [-1.611, 20.46, 25.977], [-8.407, 15.363, 25.977], [-6.275, 16.06, 27.402], [-8.823, 19.458, 27.402], [-2.876, 18.608, 27.402], [-5.425, 22.006, 27.402], [-7.974, 25.405, 27.402], [-3.735, 16.213, 27.402], [-6.283, 19.611, 27.402], [-8.832, 23.009, 27.402], [-2.885, 22.16, 27.402], [-9.681, 17.062, 27.402]]}, "notes_on_the_results": {"warnings": ["Ga(010) is a costly face of α-Ga (1.32 J/m², against 0.75 for (100) by the same method), so it overstates how strongly gallium can hold.", "By PET-MAD's energies of known phases, these two would react, by 0.16 eV an atom. This is their contact before any new phase has grown."]}, "run_times": ["search of a film's placings with PET-MAD (150 atoms): 88 s on 16 vCPUs (Intel Xeon).", "r²SCAN+rVV10 relaxation of a slab, 5 runs (60 to 150 atoms): 55 to 922 s each on 16 vCPUs (AMD EPYC, Intel Xeon)."]}